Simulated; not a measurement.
{"formula": "AmCmV2O8", "space_group": "I-4m2", "property": "Bader charges", "method": {"name": "r²SCAN, with Bader's analysis of the density", "program": "our DFT code", "known_error": "In our tests on over 100 crystals, our DFT code's and VASP's mean charges of an element differed by 0.01 e in the median, and by about 0.3 e at most, in perchlorates, where our DFT code's match a calculation with all the electrons."}, "notes": ["A Bader charge is not an oxidation state: in a salt it's usually smaller, and in an alloy it also counts how the atoms share the space.", "Our own script averages the atoms' charges, and gives any maximum of the density on a bond between two like atoms of a non-metal or metalloid to those atoms.", "The values leave out spin–orbit coupling.", "The remaining notes are on the crystal's structure and ground state.", "Nearly all the compounds of Am and Cm from which the hull is built are copies of like elements' compounds, so a missing competing phase is likelier than usual.", "A partly filled 5f shell has several states in r²SCAN, and a calculation can end in one that is up to 0.1 eV per atom above the lowest, with another gap and another ranking of the magnetic orders. In our tests against measurement, r²SCAN bound trivalent americium too weakly, by about 0.8 eV for each Am atom, and tetravalent by 0.4. So it can make americium divalent where it really isn't.", "The ground state's moments on americium are the spins alone, without the orbital moments that spin–orbit coupling brings. In trivalent americium, the usual kind, the orbital moment cancels the spin, so americium may really have no moment.", "r²SCAN puts the filled 5f levels of americium too high and the empty ones too low, so the real gap may be much wider than r²SCAN's, as it was by 1.5 to 2 eV in our tests of three dioxides.", "The ground state's band edges weren't searched for again with spin–orbit coupling, so its gap with that may be too wide. The ground state's two gaps alone don't show whether spin–orbit coupling has inverted the bands.", "With spin–orbit coupling a gap in r²SCAN is usually too narrow, unless the bands are inverted, so it needn't be nearer the real one than the gap without.", "r²SCAN can choose the wrong magnetic order, or give one to a crystal that really has none."], "values": {"mean_charges_e": {"Am": 2.23, "Cm": 2.23, "V": 2.26, "O": -1.12}, "mean_basin_volumes_Å3": {"Am": 16.8, "Cm": 16.4, "V": 7.5, "O": 15.4}}, "structure": {"cell": {"a": 7.303, "c": 6.416}, "sites": [["Am", "2a", 0, 0, 0], ["Cm", "2c", 0, 0.5, 0.25], ["V", "2b", 0, 0, 0.5], ["V", "2d", 0, 0.5, 0.75], ["O", "8i", 0.1811, 0, 0.6691], ["O", "8i", 0.319, 0, 0.0801]], "relaxed_in": "r²SCAN", "starting_structure": "a guess, made by putting other elements into another crystal's structure, with its cell estimated from like compounds, by learned potentials and a fit to DFT's volumes"}, "ground_state": {"method": "r²SCAN", "program": "our DFT code", "energy_above_hull_meV_per_atom": 1, "magnetic_order": "antiferromagnetic"}, "run_times": {"this_property": ["Our DFT code, r²SCAN single point with Bader charges (48 atoms, 4×4×4 k-mesh, spin-polarised): 4.5 min on 16 vCPUs (AMD EPYC)."]}}